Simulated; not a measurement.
{"formula": "Ba4NBr3", "space_group": "Pmn2_1", "property": "band gap", "method": {"name": "HSE06, without phonons or spin–orbit coupling", "program": "dft", "known_error": "We have no test on such magnets, and in our tests on 44 magnetic insulators of 3d metals HSE06 missed the measured gap by 0.7 eV on average."}, "notes": ["Whether the gap is direct is judged in the zone of the magnetic cell, which is twice as large as the crystal's primitive cell and folds its bands.", "The remaining notes are on the crystal's structure and ground state.", "r²SCAN+rVV10 can choose the wrong magnetic order, or give one to a crystal that really has none."], "structure": {"cell": {"a": 11.007, "b": 8.81, "c": 6.537}, "sites": [["Ba", "2a", 0, 0.1302, 0], ["Ba", "2a", 0, 0.8671, 0.4828], ["Ba", "4b", 0.2016, 0.7397, 0.0171], ["N", "2a", 0, 0.8546, 0.1064], ["Br", "2a", 0, 0.248, 0.4915], ["Br", "4b", 0.2426, 0.6368, 0.5158]], "relaxed_in": "r²SCAN+rVV10", "starting_structure": "a calculated one from the Alexandria database"}, "values": {"band_gap_eV": 0.96, "gap_type": "indirect", "least_direct_gap_eV": 1.11}, "ground_state": {"method": "r²SCAN+rVV10", "program": "dft", "energy_above_hull_meV_per_atom": 37, "band_gap_eV": 0.64, "magnetic_order": "antiferromagnetic"}, "notes_on_the_results": {"notes": ["The remaining notes are on the crystal's structure and ground state.", "Each spin is spread over several atoms or lies between them. The spin density's absolute value adds up to 1.45 μB per formula unit, and the moments within atomic spheres, without their signs, to 0.07. The state that counts as parallel spins has a net moment of 1.89 μB per formula unit."]}, "run_times": {"this_property": ["HSE06 single point with band energies (32 atoms, 4 k-points, bands at 9 k-points, spin-polarised): 2.5 min on 32 vCPUs (Intel Xeon)."]}}